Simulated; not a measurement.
{"formula": "ScMg2Ag6", "space_group": "C2/c", "property": "orbital make-up of the electronic states", "method": {"name": "r²SCAN, with Löwdin's projections of the states", "program": "our DFT code", "known_error": "In our tests on 61 crystals, our DFT code and VASP agreed within 0.05 eV on a centre and 1 point on a share nine times in ten, but another choice of orbitals often changes a share by 10 to 60% of itself, and typically moves a centre by 0.1 eV, or by 0.3 for an early metal's d and 0.7 for a metal's p."}, "notes": ["Our DFT code projects the states on free atoms' orbitals, made orthogonal by Löwdin's method, and our own script averages over energy, so counts and shares are approximate.", "A shell's centre is the mean energy of the middle 80% of its filled states, over all its element's atoms, and its marks are the means around their 10% and 90% points. Its count includes its share of the bonds, so a formally empty shell has one too.", "Energies are from the Fermi level, and states are counted down to −12 eV, or −17 for Sc 3d. A shell may have gaps between its marks, so its centre is a mean and needn't be a level. Weight in a distant band can pull a mark far out, and the centre too.", "Densities of states are of both spins, and are converged to about 5%, except beside narrow peaks and in dips. Those at the Fermi level are averaged over about 0.1 eV, so beside a steep edge they take in its tail.", "The d shell of Sc is wide enough to take in part of the neighbours' states, so its weight in the filled states and at the Fermi level can be too high."], "caution": "Some of these results are doubtful; see the notes after them.", "values": {"filled_shells": {"Sc 3d": {"electrons_per_atom": 1.9, "centre_eV": -2.06, "lower_mark_eV": -5.8, "upper_mark_eV": -0.2}, "Ag 4d": {"electrons_per_atom": 9.8, "centre_eV": -5.26, "lower_mark_eV": -6.2, "upper_mark_eV": -4.2}}, "states_at_the_fermi_level_per_eV_per_atom": 0.4, "mean_states_per_eV_per_atom_in_ranges_from_the_fermi_level": {"−1.5 to 0 eV": 0.32, "−0.3 to 0 eV": 0.37, "0 to 0.3 eV": 0.41, "0 to 1.5 eV": 0.47}, "shares_at_the_fermi_level_percent": {"Sc 3d": 30, "Ag 4d": 7, "the rest": 63}, "states_at_the_fermi_level_per_eV_per_atom_of_its_element": {"Sc 3d": 1.06, "Ag 4d": 0.044}}, "structure": {"cell": {"a": 13.448, "b": 9.792, "c": 5.006, "beta": 98.76}, "sites": [["Sc", "4e", 0, 0.1271, 0.25], ["Mg", "8f", 0.1681, 0.3725, 0.0882], ["Ag", "8f", 0.0573, 0.3795, 0.5315], ["Ag", "8f", 0.1121, 0.1257, 0.8013], ["Ag", "8f", 0.2235, 0.1246, 0.3587]], "relaxed_in": "r²SCAN", "starting_structure": "a calculated one from the Alexandria database"}, "ground_state": {"method": "r²SCAN", "program": "our DFT code", "energy_above_hull_meV_per_atom": 59, "magnetic_order": "none"}, "notes_on_the_results": {"notes": ["Within 1.5 eV of the Fermi level the density of states, per eV and atom and averaged over about 0.1 eV, is highest (0.58) at +1.35 eV. Within 1.5 eV of the Fermi level it is lowest (0.27) at −0.80 eV.", "The rest of the states lies in shells that aren't named, such as most elements' outer s, or in no orbital, as between the atoms. At the Fermi level it is so large that the named shells are a poor description. Most metals' empty p shells aren't projected on, so their neighbours' counts and shares take in part of that weight."]}, "run_times": {"this_property": ["Our DFT code, r²SCAN single point with density of states (18 atoms, 175 k-points, 1,053-point k-mesh for the density of states): 2.1 min on 16 vCPUs (Intel Xeon)."]}}